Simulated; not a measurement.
{"fragment": "SiF2", "formula": "SiF2", "face": "tetragonal MoSi₂(112)", "about": "Part of a network of reactions for the thermal atomic layer deposition of MoSi2 on itself. The slab was cut from the crystal at rev-vdW-DF2's lattice (a = 3.215, c = 7.867 Å), and is 8.3 Å thick, with its lowest 57% of atoms held and Si outermost. In rev-vdW-DF2 it had the lowest surface energy of 19 endings of 9 low-index faces that aren't polar, each in its smallest cell, at chemical potentials midway between those of the film's equilibria with its two neighbouring solids. In rev-vdW-DF2's tests of this slab with Cl, CO and an adatom, a finer k-mesh than the energies' moved an energy of adsorption by up to 0.02 eV (1.8%), a wider cell (where the site was the same) by 0.03 eV (2.3%), and more held layers by 0.09 eV (7.4%), where the percentages are of those energies' mean size. Its outer atoms shift off their symmetric places, in patterns that lie within 0.02 eV a cell of one another. The film is taken to be this form of the crystal, though it may grow in another, or be amorphous.", "method": "Plane-wave PAW DFT. rev-vdW-DF2 made the structures and vibrations, from starts that learned potentials proposed, and r²SCAN+rVV10, optB88-vdW and RPBE are single points on those structures. optB88-vdW is close kin to rev-vdW-DF2, so their agreement shows little, and RPBE has no dispersion, so it binds large fragments too weakly. A star marks what is adsorbed. Each fragment is alone in its cell on a clean face, where a film that grows is crowded and rough. Energies are electronic, with no zero-point energy unless they say so. The slab is Mo24Si60, with its lowest 48 atoms held, in a cell of 1.24 nm² by 25 Å, with a dipole correction. Its k-mesh is 2×2 shifted for structures and 3×3 for energies, which are extrapolated from a Gaussian smearing of 0.2 eV. Each energy had a search for lower electronic states. rev-vdW-DF2's also tested for a magnet, and the other methods have spin only where it found one. Free molecules and solids were relaxed in rev-vdW-DF2 too, in cells and meshes of their own, and each method has one cutoff for them and the slab. Atoms count as bonded within 1.22 times the sum of their covalent radii plus 0.1 Å, and hollows of different stacking aren't told apart. Wavenumbers are with the slab held still, so by the reduced mass the stretch of a bond to one of its atoms is too low, by up to about half where that atom is much the lighter.", "search": "The learned potential PET-MAD relaxed 112 starts, which were made by docking it at random sites. It then tried 64 changes to the lowest. Another learned potential relaxed 144 more starts. DFT relaxed 5 of the proposed structures.", "known_errors": ["Against 9 binding energies of H, O and small molecules on Ru, Rh and Ir, derived from measurements, the mean absolute error was 0.33 eV (29% of the mean size) in rev-vdW-DF2, 0.49 (43%) in r²SCAN+rVV10, 0.33 (29%) in optB88-vdW and 0.29 (25%) in RPBE. In rev-vdW-DF2, all of them were too strong. RPBE's error is mostly that of NH₃ and two alkanes, which it binds too weakly or not at all. In rev-vdW-DF2, 7 differences between them of over 0.2 eV (0.61 on average) were 25% off, and 100% had the right sign. So rev-vdW-DF2 missed our pass mark (0.2 eV and 25%, with differences under 50% off and 85% right in sign). Trends between faces are barely tested. No measured case had a halogen, a precursor or a large ligand, or was on Mo or a compound.", "A random 75 early fragments were searched again, about three times as hard and from another seed. In rev-vdW-DF2 that found a state over 0.1 eV lower (3% of a mean formation energy) in 6 of them, by at most 0.8 eV. The larger ones among them had had about 50 to 65 starts on PET-MAD, where later ones have 112."], "first_starts_that_became_something_else_on_PET-MAD": {"SiF* + F*": 17, "2 F* + Si*": 1}, "adsorption_energy_eV": {"reaction": "SiF2(g) → SiF2*", "rev-vdW-DF2": -1.79, "r²SCAN+rVV10": -2.23, "optB88-vdW": -1.76, "RPBE": -1.33, "range": "0.90 eV, 51% of their mean size (0.47 eV without RPBE)", "signs": "agree"}, "formation_energy_eV": {"reaction": "2 HF(g) + SiH4(g) → SiF2* + 3 H2(g)", "rev-vdW-DF2": -2.88, "r²SCAN+rVV10": -3.09, "optB88-vdW": -2.96, "RPBE": -2.22, "range": "0.87 eV, 31% of their mean size (0.21 eV without RPBE)", "signs": "agree"}, "desorption": {"about": "Whole, by detailed balance with an ideal gas, assuming that every collision sticks with no barrier, on 15 sites a nm². It may react sooner. The adsorbate's atoms vibrate harmonically on a rigid slab, with imaginary modes and those under 50 cm⁻¹ raised to that, which understates the entropy of what is loosely bound.", "°C": [200, 300, 400], "rev-vdW-DF2_zero_point_change_on_adsorbing_eV": 0.06, "free_energy_of_adsorption_at_10_Pa_eV": {"rev-vdW-DF2": [-0.47, -0.21, 0.04], "r²SCAN+rVV10": [-0.92, -0.66, -0.4], "optB88-vdW": [-0.45, -0.19, 0.06], "RPBE": [-0.02, 0.24, 0.5]}, "log10_rate_constant_per_s": {"rev-vdW-DF2": [-1.0, 2.1, 4.2], "r²SCAN+rVV10": [-5.8, -1.8, 0.9], "optB88-vdW": [-0.8, 2.3, 4.4], "RPBE": [3.8, 6.1, 7.6], "range": [9.6, 7.9, 6.7], "range_without_RPBE": [5.0, 4.1, 3.5]}}, "in_rev-vdW-DF2": {"bonded": "Si to 1 Mo and 1 Si", "bonds_to_the_slab_Å": {"Si2–Si(s)": [2.29], "Si2–Mo(s)": [2.5]}, "own_bonds_Å": {"F1–Si2": 1.61, "Si2–F3": 1.61}, "bader_charge_e": -0.04, "bader_charges_e": {"F1": -0.86, "Si2": 1.69, "F3": -0.86}, "work_function_eV": {"clean": 4.58, "with_it": 4.95}, "d_band_centre_of_the_bonded_atoms_when_clean_eV": -0.28, "largest_move_of_a_slab_atom_Å": 0.32, "wavenumbers_cm-1": "40 115 122 171 195 297 366 803 837", "poses_and_their_eV_above_it_on_the_structures_mesh": [["Si to 1 Mo and 1 Si", 0.0], ["Si to 1 Mo and 1 Si", 0.06], ["Si to 2 Si", 0.08], ["Si to 3 Si", 0.29]], "structure_Å": "F1 0.00 0.00 2.21; Si2 0.96 -0.97 1.34; F3 2.07 -1.41 2.42; Mo(s) 1.44 -0.68 -1.10; Si(s) -0.11 -2.65 0.20"}, "run_times": ["a search for a fragment's poses with the learned potential PET-MAD (87 atoms): 480 s on 16 vCPUs (AMD EPYC).", "relaxations with a learned potential, and not DFT (87 atoms): 21 s on one shared H100.", "rev-vdW-DF2 relaxation of a slab, 6 runs (84 to 87 atoms): 23 to 103 s each on 16 vCPUs (AMD EPYC).", "rev-vdW-DF2 single point on a slab, with a search for lower electronic states, 3 runs (84 to 87 atoms): 16 to 189 s each on 16 vCPUs (AMD EPYC).", "r²SCAN+rVV10 single point on a slab, with a search for lower electronic states, 2 runs (84 to 87 atoms): 92 to 130 s each on 16 vCPUs (AMD EPYC).", "optB88-vdW single point on a slab, with a search for lower electronic states, 2 runs (84 to 87 atoms): 29 to 40 s each on 16 vCPUs (AMD EPYC).", "RPBE single point on a slab, with a search for lower electronic states, 2 runs (84 to 87 atoms): 41 to 50 s each on 16 vCPUs (AMD EPYC).", "rev-vdW-DF2 force constants of an adsorbate by finite differences in the DFT code (87 atoms): 291 s on 16 vCPUs (AMD EPYC)."]}